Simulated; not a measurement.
{"step": "Mo(NH)(OH)Cl* → Mo(NH)Cl* + OH*", "face": "β-Mo₂N(001)", "about": "Part of a network of reactions for the thermal atomic layer deposition of Mo2N on itself. The slab was cut from the crystal at rev-vdW-DF2's lattice (a = 4.244, c = 7.987 Å), and is 10.3 Å thick, with its lowest 67% of atoms held and Mo and N outermost. In rev-vdW-DF2 it had the lowest surface energy of 12 endings with the film's own formula, of 8 low-index faces that aren't polar, each in its smallest cell. In rev-vdW-DF2's tests of this slab with Cl, CO and an adatom, a finer k-mesh than the energies' moved an energy of adsorption by up to 0.03 eV (1.3%), a wider cell (where the site was the same) by 0.01 eV (0.4%), and more held layers by 0.01 eV (0.6%), where the percentages are of those energies' mean size. In rev-vdW-DF2 3.5% of the bulk crystal's phonon modes are imaginary, down to 125i cm⁻¹, so it may distort, though this slab didn't. By that functional's static energies this ending would take up more N wherever the film is stable, so a lone fragment here binds to a face that would probably be partly covered. Vibrations are taken on a rigid slab, so by the reduced mass the stretch of a bond to one of its N, other than H's, can be a quarter or more too low. The film is taken to be this form of the crystal, though it may grow in another, or be amorphous.", "method": "Plane-wave PAW DFT in our DFT code. rev-vdW-DF2 made the structures and vibrations, from starts that learned potentials proposed, and r²SCAN+rVV10, optB88-vdW and RPBE are single points on those structures. optB88-vdW is close kin to rev-vdW-DF2, so their agreement shows little, and RPBE has no dispersion, so it binds large fragments too weakly. A star marks what is adsorbed. Each fragment is alone in its cell on a clean face, where a film that grows is crowded and rough. Energies are electronic, with no zero-point energy unless they say so. The slab is Mo72N36, with its lowest 72 atoms held, in a cell of 1.08 nm² by 27.5 Å, with a dipole correction. Its k-mesh is 2×2 shifted for structures and 3×3 shifted for energies, which are extrapolated from a Gaussian smearing of 0.2 eV. Each energy had a search for lower electronic states. rev-vdW-DF2's also tested for a magnet, and the other methods have spin only where it found one. Wavenumbers are with the slab held still, so by the reduced mass the stretch of a bond to one of its atoms is too low, by up to about half where that atom is much the lighter. Reactants and products are each at their lowest found, and apart, from runs that aren't among those timed here. Atoms count as bonded within 1.22 times the sum of their covalent radii plus 0.1 Å, and hollows of different stacking aren't told apart.", "search": "The learned potential PET-MAD began 18 scans and 40 guesses with the bonds half made, and refined the lowest, which it also tried at 24 other places. Another learned potential climbed from 32 copies of the lowest tops. DFT tried 2 of the lowest paths, and a lower one may exist. Moves between sites and conformers are taken to be faster than the step. One calculator jumped between all these structures, which is the likely cause of any warning on its trajectory's energy.", "known_errors": ["Against 15 barriers of small molecules on Ru, Rh, Ir and NiAl, derived from measurements (three are those of functionals that match molecular beams, one of them RPBE), the mean absolute error was 0.41 eV (46% of the mean size) in rev-vdW-DF2, 0.50 (55%) in r²SCAN+rVV10, 0.35 (39%) in optB88-vdW and 0.16 (18%) in RPBE. On average rev-vdW-DF2 put the 7 from the gas 0.56 eV (77%) too low, the 5 splittings on the surface 0.29 eV (31%) too low and the 3 recombinations 0.28 eV (22%) too high. In rev-vdW-DF2, 29 differences between them of over 0.2 eV (0.87 on average) were 58% off, and 86% had the right sign. So rev-vdW-DF2 missed our pass mark (0.2 eV and 25%, with differences under 50% off and 85% right in sign). RPBE met it. Trends between faces are barely tested. No measured case had a halogen, a precursor or a large ligand, or was on Mo or a silicide.", "In all 26 whole reactions that were checked against tabulated enthalpies (of metal halides, carbonyls and RuO₄), all four methods put the way from the gaseous precursor to the film too far uphill, by a mean 1.6 to 1.9 eV a molecule (47% to 57% of the mean size). Their spread doesn't show this error, and how it's shared among the steps is unknown.", "A random 162 steps were searched again on PET-MAD alone, about three times as hard and from another seed. In rev-vdW-DF2 its top was over 0.1 eV lower (about 14% of a typical barrier) in 24, and that much higher in 11. Only 10 of the lower ones were converged saddles that lead to the products, and those were at most 0.5 eV lower.", "As a test of the program alone, VASP made r²SCAN+rVV10 single points on the same structures for 1099 steps of smaller fragments without spin. Its barriers differed from our DFT code's by a mean 0.004 eV (0.6% of their mean size), and by at most 0.03."], "outcome": "The top is a saddle that was converged on DFT's forces, with a negative curvature along its mode. DFT relaxations from its two sides gave the structures before and after it. Those could stop at 0.05 eV/Å, so either may be a shelf and no true minimum.", "top_above_the_reactants_eV": {"rev-vdW-DF2": 0.63, "r²SCAN+rVV10": 0.7, "optB88-vdW": 0.61, "RPBE": 0.58, "range": "0.12 eV, 19% of their mean size (0.09 eV without RPBE)"}, "reaction_energy_eV": {"rev-vdW-DF2": 0.2, "r²SCAN+rVV10": 0.3, "optB88-vdW": 0.21, "RPBE": 0.22, "range": "0.10 eV, 43% of their mean size (0.10 eV without RPBE)", "signs": "agree"}, "rates": {"about": "By transition-state theory, at kT/h over the highest in free energy of the top and the two sides, with no tunnelling, diffusion or count of equivalent paths. Where two fragments meet, a constant is per site, and is to be multiplied by both coverages. The adsorbate's atoms vibrate harmonically on a rigid slab, with imaginary modes and those under 50 cm⁻¹ raised to that, which understates the entropy of what is loosely bound.", "°C": [200, 300, 400], "forward": {"rev-vdW-DF2_zero_point_change_to_the_top_eV": -0.04, "rev-vdW-DF2_prefactor_over_the_top_at_300_°C_per_s": "4.6e+12", "log10_rate_constant_per_s": {"rev-vdW-DF2": [6.3, 7.5, 8.3], "r²SCAN+rVV10": [5.6, 6.9, 7.8], "optB88-vdW": [6.5, 7.6, 8.4], "RPBE": [6.9, 7.9, 8.6], "range": [1.3, 1.0, 0.8], "range_without_RPBE": [0.9, 0.7, 0.6]}}, "backward": {"rev-vdW-DF2_zero_point_change_to_the_top_eV": -0.03, "rev-vdW-DF2_prefactor_over_the_top_at_300_°C_per_s": "6.7e+12", "log10_rate_constant_per_s": {"rev-vdW-DF2": [8.5, 9.3, 9.8], "r²SCAN+rVV10": [8.9, 9.6, 10.1], "optB88-vdW": [8.8, 9.6, 10.1], "RPBE": [9.3, 9.9, 10.4], "range": [0.8, 0.6, 0.6], "range_without_RPBE": [0.4, 0.3, 0.3]}}}, "in_rev-vdW-DF2": {"apart": {"Mo(NH)(OH)Cl*": "Mo to 4 Mo; Cl to 1 Mo; N to 1 Mo; O to 1 Mo", "Mo(NH)Cl*": "Mo to 4 Mo; Cl to 1 Mo; N to 1 Mo", "OH*": "O to 2 Mo"}, "along_the_path": {"before": {"eV_against_the_top_on_the_structures_mesh": -0.46, "parting_Mo1–O5_Å": 2.08, "bonded": "Mo to 4 Mo; Cl to 1 Mo; N to 1 Mo; O to 1 Mo"}, "top": {"eV_against_the_top_on_the_structures_mesh": 0.0, "parting_Mo1–O5_Å": 3.05, "bonded": "Mo to 4 Mo; Cl to 1 Mo; N to 1 Mo; O to 1 Mo"}, "after": {"eV_against_the_top_on_the_structures_mesh": -0.27, "parting_Mo1–O5_Å": 3.6, "bonded": "Mo to 4 Mo; Cl to 1 Mo; N to 1 Mo; O to 2 Mo"}}, "at_the_top": {"bonds_to_the_slab_Å": {"Mo1–Mo(s)": [2.52, 2.78, 2.84, 2.89], "Cl2–Mo(s)": [2.54], "N3–Mo(s)": [2.03], "O5–Mo(s)": [2.03]}, "own_bonds_Å": {"Mo1–Cl2": 2.38, "Mo1–N3": 1.87, "N3–H4": 1.02, "O5–H6": 0.98}, "bader_charge_e": -1.16, "bader_charges_e": {"Mo1": 0.81, "Cl2": -0.59, "N3": -1.16, "H4": 0.38, "O5": -1.12, "H6": 0.52}, "work_function_eV": {"clean": 4.15, "with_it": 4.04}, "d_band_centre_of_the_bonded_atoms_when_clean_eV": -0.3, "largest_move_of_a_slab_atom_Å": 0.21, "wavenumbers_cm-1": "93i 98 109 116 173 177 190 218 316 331 416 456 461 657 700 725 3402 3615", "structure_Å": "Mo1 0.00 0.00 1.59; Cl2 1.51 1.71 2.27; N3 -1.42 -1.21 1.74; H4 -2.08 -1.51 2.46; O5 -2.33 1.97 1.65; H6 -2.14 2.84 2.07; Mo(s) 1.45 1.68 -0.27; Mo(s) -1.58 -1.31 -0.28; Mo(s) 1.33 -1.23 -0.16; Mo(s) -1.47 1.67 -0.17"}}, "run_times": ["a search for a fragment's poses with the learned potential PET-MAD (114 atoms): 1,218 s on 16 vCPUs (Intel Xeon).", "a search for a step's saddles with the learned potential PET-MAD (114 atoms): 1,971 s on 16 vCPUs (AMD EPYC).", "rev-vdW-DF2 search for a saddle and its ends in our DFT code, with the learned potential PET-MAD choosing the steps (114 atoms): 2,809 s on 16 vCPUs (Intel Xeon).", "rev-vdW-DF2 relaxation of a slab in our DFT code (108 atoms): 56 s on 16 vCPUs (AMD EPYC).", "rev-vdW-DF2 single point on a slab in our DFT code, with a search for lower electronic states, 3 runs (108 to 114 atoms): 31 to 1,487 s each on 16 vCPUs (AMD EPYC, Intel Xeon).", "r²SCAN+rVV10 single point on a slab in our DFT code, with a search for lower electronic states, 2 runs (108 to 114 atoms): 193 to 227 s each on 16 vCPUs (AMD EPYC).", "optB88-vdW single point on a slab in our DFT code, with a search for lower electronic states, 2 runs (108 to 114 atoms): 95 to 115 s each on 16 vCPUs (Intel Xeon).", "RPBE single point on a slab in our DFT code, with a search for lower electronic states, 2 runs (108 to 114 atoms): 103 to 122 s each on 16 vCPUs (AMD EPYC, Intel Xeon).", "searches for saddles and their ends with a learned potential, and not DFT (114 atoms): 32 s on one shared H100.", "rev-vdW-DF2 force constants of an adsorbate by finite differences in our DFT code (114 atoms): 1,142 s on 16 vCPUs (AMD EPYC)."]}